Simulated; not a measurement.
{"formula": "Mg5AgAu6", "space_group": "Immm", "property": "optical response and colour of a metal", "method": {"name": "r²SCAN", "program": "dft", "known_error": "In our tests on 21 metals, its reflectance near 633 nm missed the measured one by 4 percentage points in the median, but by 19 to 28 in copper, TiN and AuAl₂, and in an earlier test by 38 in VN."}, "notes": ["The spectrum is that of independent particles, without local fields or spin–orbit coupling. The free electrons' damping isn't calculated, but taken as 0.1 eV. The transitions between bands are smeared by 0.1 eV, and their lifetimes, which would smooth peaks and dips, are left out.", "A reflectance is a flat surface's at normal incidence, and the colour is that of its mirror reflection in daylight. They and ε are means over polarisations. The film is free-standing and has that mean ε, and the sunlight is AM1.5G. The sphere is far smaller than the wavelength, and a value for a range is a mean over photon energy.", "r²SCAN puts the filled d bands of Au too high, so any transitions from them begin too low, in a true metal by some tenths of an eV.", "The lowest plasmon is taken as the first energy at which ε₁ rises through zero with an ε₂ under 2, or under 5 if that zero is sharp."], "values": {"unscreened_plasma_energy_of_free_electrons_eV": 7.68, "least_unscreened_plasma_energy_over_polarisations_eV": 7.38, "polarisation_of_plasmon_and_onset": "none, as they are those of the mean ε", "lowest_plasmon_eV": null, "interband_onset_eV": null, "reflectance_percent": {"450 nm": 85, "550 nm": 85, "633 nm": 84, "650 nm": 83}, "permittivity_at_633_nm": {"ε1": -26, "ε2": 15}, "interband_ε2": {"0.5 eV": 74, "0.75 eV": 29, "1 eV": 24, "1.25 eV": 24, "1.5 eV": 25, "2 eV": 13, "3 eV": 2.8, "5 eV": 2.9}, "plasmonic_quality_−ε1/ε2_at_633_nm": 1.8, "colour_CIELAB": {"L*": 94, "a*": -1, "b*": 0, "C*": 1}, "sunlight_absorbed_by_an_opaque_piece_percent": 15, "daylight_through_a_10_nm_film_percent": 25, "width_of_hyperbolic_range_eV": 0.0, "absorption_of_a_small_sphere_in_water_um2_per_um3": {"400 to 700 nm": 9.6, "700 to 1350 nm": 2.2}, "mean_interband_ε2_from_800_to_2500_nm": 29}, "structure": {"cell": {"a": 4.641, "b": 6.484, "c": 13.921}, "sites": [["Mg", "2a", 0, 0, 0], ["Mg", "4i", 0, 0, 0.3392], ["Mg", "4j", 0.5, 0, 0.1683], ["Ag", "2d", 0.5, 0, 0.5], ["Au", "4h", 0, 0.2632, 0.5], ["Au", "8l", 0, 0.244, 0.1712]], "relaxed_in": "r²SCAN", "starting_structure": "a calculated one from the Alexandria database"}, "ground_state": {"method": "r²SCAN", "program": "dft", "energy_above_hull_meV_per_atom": 3, "magnetic_order": "none"}, "notes_on_the_results": {"notes": ["The free electrons' plasma energy is 7.68 eV (8.0 along a, 7.7 along b and 7.4 along c). The mean ε₁ first rises through zero at 7.54 eV, but with an ε₂ of 2.2 that is too damped to count as a plasmon. With such a loss a zero counts only if its width is under a fifth of its energy, and this one's width is more than that energy. The mean ε has no plasmon up to 21 eV.", "Up to 8 eV, the mean ε₂ of the transitions between bands has a local peak of 3.9 at 5.7 eV. It is already over 1 at 0.3 eV, the lowest energy that is looked at, so no onset is given.", "At 633 nm, depending on the polarisation, it reflects 85% along a, 83% along b and 82% along c, a contrast of 3 points.", "Between 0.5 and 5 eV, a small sphere of it in water absorbs with its most prominent peak at 4.00 eV, where its cross-section for each volume is 171 μm² per μm³ and ε is −3.2 + 2.4i. The sphere's plasmon needs ε₁ near −3.5 and a small ε₂.", "From 7.47 eV to 7.58 eV, ε₁ is negative for one polarisation and positive for another. But to count as hyperbolic it has to be larger in size than ε₂ in both, and no such range is 0.05 eV wide. Within that stretch it comes nearest at 7.53 eV, where ε is 0.03 + 2.2i along a, −0.04 + 2.2i along b and −0.01 + 2.2i along c."]}, "run_times": {"this_property": ["r²SCAN single point with independent-particle optics (12 atoms, 320 k-points, 160-point k-mesh for the optics, 156 bands, k·p interpolation between the k-points): 2.5 min on 4 vCPUs (AMD EPYC)."]}}